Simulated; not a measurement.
{"formula": "CsTa3O6(SeO3)2", "space_group": "P-3m1", "property": "point defect", "of": {"defect": "O vacancy", "site": ["O", "6i", 0.4925, 0.5075, 0.8233]}, "method": {"name": "DD-RSH-CAM supercell at one k-point, with the atoms held where r²SCAN left them after a search in PBEsol, and corrected for its size", "program": "VASP 6.6.1, with our DFT code for the band gap and the permittivities, and pydefect 0.10.1 for the correction", "known_error": "Seven anion vacancies' levels were 0.2 eV from measured ones on average."}, "notes": ["The remaining notes are on the crystal's structure and ground state.", "In a wide-gap oxide of Ti, V, Nb, Ta, Mo or W, the gap in r²SCAN is typically 0 to 15% below the measured edge of absorption, by our tests."], "caution": "Some of these results are doubtful; see the notes after them.", "values": {"host_band_gap_eV": 5.78, "stable_charges": [2, 1, 0], "further_charges_may_be_stable": true, "transition_levels": [{"charges": "+2/+1", "above_valence_band_eV": 3.68, "below_conduction_band_eV": 2.1}, {"charges": "+1/0", "above_valence_band_eV": 3.7, "below_conduction_band_eV": 2.08}]}, "structure": {"cell": {"a": 5.549, "c": 10.662}, "sites": [["Cs", "1a", 0, 0, 0], ["Ta", "1b", 0, 0, 0.5], ["Ta", "2d", "1/3", "2/3", 0.3016], ["Se", "2d", "1/3", "2/3", 0.7501], ["O", "6i", 0.1658, 0.8342, 0.3918], ["O", "6i", 0.4925, 0.5075, 0.8233]], "relaxed_in": "r²SCAN", "starting_structure": "a measured one from the Crystallography Open Database"}, "ground_state": {"method": "r²SCAN", "program": "our DFT code", "energy_above_hull_meV_per_atom": 0, "magnetic_order": "none"}, "notes_on_the_results": {"notes": ["Charges from +2 to 0 were calculated, in a supercell of 54 atoms whose images lie 9.6 Å apart. There, at one mean-value k-point, away from Γ, VASP relaxed six defect structures with PBEsol, and then, with r²SCAN, the best at each charge that the defect held. A relaxation stops, often at its first step in the second functional, once it is predicted to gain under 4 meV more in the first or 8 meV in the second, and that gain is counted. One that runs out of steps may have up to 50 meV left. The size correction (after Kumagai and Oba) uses a static permittivity of 8 to 61 by axis. Of two sites it is on the one that is lowest at a charge of +2, by 0.08 eV in PBEsol. Its other charges were started only there, and on another site its levels may differ.", "VASP then ran DD-RSH-CAM on three of the defect's structures and on the perfect cell, with the atoms held. Those are the states that were stable in r²SCAN or might become so, and the hybrid hasn't tested any other charge. The valence-band top is the perfect cell's highest level, moved by r²SCAN's step from its k-point to the true top, and the gap of 5.8 eV is DD-RSH-CAM's by our DFT code. These values leave out spin–orbit coupling, which narrows the ground state's gap by 0.08 eV. DD-RSH-CAM's share of exact exchange falls from 100% at short range to 26% at long range, which is the inverse of the crystal's electronic permittivity, and is half way between at 0.4 Å. Where a band edge is made of d levels whose shell isn't full, DD-RSH-CAM's gap can be far too wide: by 1 to 3 eV in the monoxides from MnO to NiO (Liu et al., 2020, J. Phys.: Condens. Matter 32, 015502). In our tests it is 0.7 eV too wide in TiO₂, whose shell is empty, and in LiCoO₂, whose cobalt has no moment, it is 6.5 eV where HSE06 gives 4.2.", "As the Fermi level rises through the gap, the defect's charge goes from +2 to +1, then 0. (+2/+1) lies 3.68 eV above the valence-band top and 2.10 eV below the conduction-band bottom. (+1/0) lies 3.70 eV above the valence-band top and 2.08 eV below the conduction-band bottom. No negative state was found to be stable in the gap.", "Counting from the valence-band top, the study from r²SCAN's energies, in HSE06's gap of 4.1 eV, has (+2/0) at 2.58 eV. That puts (+2/0) 1.57 eV below HSE06's conduction-band bottom.", "At a charge of +2, its nearest Se (at first 1.72 Å away) moves about 0.75 Å outwards. At a charge of +1, with one unpaired electron and 59% of the atoms' spin on one Se, its nearest Se (at first 1.72 Å away) moves by under 0.05 Å on average. At a charge of 0, its nearest Se (at first 1.72 Å away) moves about 0.1 Å inwards.", "At a charge of +2, DD-RSH-CAM leaves a force of 1.9 eV/Å, net of any in the perfect cell, on an atom, so that state might gain up to some tenths of an eV by relaxing.", "No run was made at a negative charge, since the search stops where PBEsol shows no level of the defect's own for more electrons, so such a state isn't ruled out.", "The charge +1 is stable by only 0.01 eV, which is within this method's error, so it may not be stable at all."]}, "run_times": {"this_property": ["Our DFT code, r²SCAN DFPT permittivity and Born charges with their ground state (18 atoms, 48 k-points, further k-points of its own for the field's response): 12 s on 16 vCPUs (AMD EPYC).", "Our DFT code, RPA@r²SCAN dielectric matrix at one q-point with its ground state (18 atoms, 4 k-points, 1,186 empty bands, 150 eV screening cutoff): 25 s on 16 vCPUs (Intel Xeon).", "Our DFT code, DD-RSH-CAM single point (18 atoms, 36 k-points): 34 s on 16 vCPUs (AMD EPYC).", "Our DFT code, DD-RSH-CAM's screened stand-in single point with band energies (18 atoms, 36 k-points, bands at 1 k-point): 2.0 min on 16 vCPUs (Intel Xeon).", "Our DFT code, r²SCAN single point (18 atoms, 48 k-points): 10 s on 4 vCPUs (Intel Xeon).", "Our DFT code, HSE06 single point with band energies (18 atoms, 36 k-points, bands at 1 k-point): 47 s on 16 vCPUs (AMD EPYC).", "Our DFT code, r²SCAN single point with band energies (18 atoms, 81 k-points, bands at 4 k-points): 12 s on 4 vCPUs (Intel Xeon).", "Our DFT code, r²SCAN DFPT Γ-point phonons, permittivity and Born charges with their ground state (18 atoms, 48 k-points, further k-points of its own for the field's response): 40 s on 16 vCPUs (AMD EPYC).", "pydefect, finite-size charge corrections, 9 runs: 2 to 3 s each on 4 vCPUs (AMD EPYC), summing to 21 s.", "Its runs, timed or not, include those on the perfect crystal, and the semilocal search for the defect's structures."]}}